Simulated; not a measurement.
{"formula": "Hf4GaC2Se", "space_group": "P-6m2", "property": "relaxed structure and formation energy", "method": {"name": "r²SCAN", "program": "dft", "known_error": "On alloys and other crystals with few anions or none in our tests, it missed measured formation enthalpies by 0.05 eV per atom and volumes by 1.5% on average. Its competing phases and elements may have used any of our builds. Put on one zero, their energies agreed within 0.13 meV per atom in nine of ten, but about one magnetic run in fifty ended in another state."}, "notes": ["A learned potential took the relaxation's first steps, and DFT finished it. No distortion of lower symmetry was looked for, except any that an order of spins or orbitals brings, so the crystal may be unstable against one.", "The values with spin–orbit coupling rest on a further run, with no atom moved. All the others leave it out.", "The hull is built from a list of measured and predicted phases of these elements, in the same method. Most of those were relaxed by a learned potential and then loosely by DFT, which in a few left the potential's cell as it was.", "In our tests the cohesive energies of 22 transition metals missed by 0.4 eV per atom on average, and a compound carries its elements' errors in proportion.", "The states at the Fermi level are averaged over about 0.1 eV.", "A label such as Hf1 counts that element's sites, in the structure's order.", "Our list of phases has no other structure of this formula, so none was compared."], "structure": {"cell": {"a": 3.356, "c": 13.161}, "sites": [["Hf", "2g", 0, 0, 0.3522], ["Hf", "2h", "1/3", "2/3", 0.1679], ["Ga", "1a", 0, 0, 0], ["C", "2i", "2/3", "1/3", 0.2608], ["Se", "1d", "1/3", "2/3", 0.5]], "relaxed_in": "r²SCAN", "before_relaxation": {"source": "a calculated one from the Open Quantum Materials Database", "space_group": "P-6m2", "cell": {"a": 3.359, "c": 13.25}, "sites": [["Hf", "2g", 0, 0, 0.3526], ["Hf", "2h", "1/3", "2/3", 0.169], ["Ga", "1a", 0, 0, 0], ["C", "2i", "2/3", "1/3", 0.2607], ["Se", "1d", "1/3", "2/3", 0.5]]}}, "values": {"formation_energy_eV_per_atom": -1.065, "energy_above_hull_meV_per_atom": 21, "cohesive_energy_eV_per_atom": 6.82, "band_gap_eV": 0.0, "states_at_fermi_level_per_eV_per_atom": 0.18, "unenhanced_sommerfeld_coefficient_mJ_per_K2_per_mol_of_atoms": 0.42, "density_g_per_cm3": 11.47, "volume_Å3_per_atom": 16.05, "magnetic_order": "none", "formation_energy_with_spin_orbit_eV_per_atom": -1.065, "band_gap_with_spin_orbit_eV": 0.0, "states_at_fermi_level_with_spin_orbit_per_eV_per_atom": 0.18, "dimensions_of_bonding": 3, "is_polar": false, "nearest_neighbours_Å": {"Hf–C": 2.28, "Hf–Se": 2.75, "Hf–Ga": 2.94}, "neighbours": {"Hf1": "3 C at 2.28 Å, 3 Se at 2.75 Å and 9 Hf (3 at 3.11 and 6 at 3.36 Å) [HfC₃Se₃ octahedron, angles 75 to 95°]", "Hf2": "3 C at 2.29 Å, 3 Ga at 2.94 Å and 9 Hf (3 at 3.11 and 6 at 3.36 Å)", "Ga": "6 Hf at 2.94 Å", "C": "6 Hf (3 at 2.28 and 3 at 2.29 Å)", "Se": "6 Hf at 2.75 Å"}, "shortest_distances_of_other_pairs_Å": {"Ga–Ga": 3.36}, "lowest_mixture_of_other_formulas": [{"formula": "Hf2CSe", "space_group": "P6_3/mmc", "share_of_atoms": 0.5, "formation_energy_eV_per_atom": -1.307, "structure_is_by_analogy": true}, {"formula": "Hf3GaC2", "space_group": "P6_3/mmc", "share_of_atoms": 0.375, "formation_energy_eV_per_atom": -0.954, "structure_is_from": "Alexandria"}, {"formula": "HfGa", "space_group": "I4_1/amd", "share_of_atoms": 0.125, "formation_energy_eV_per_atom": -0.604, "structure_is_by_analogy": true}], "energy_above_that_mixture_meV_per_atom": 21}, "notes_on_the_results": {"notes": ["Through its 3 C and 3 Se, Hf1 shares a face with 1 Hf, edges with 9 Hf, and corners with 9 Hf (Hf–C/Se–Hf 139 to 180°). Through its 3 C, Hf2 shares edges with 3 Hf, and corners with 9 Hf (Hf–C–Hf 94 to 180°). That count leaves out Ga.", "The formation energy is relative to hcp Hf, α-Ga, graphite and trigonal Se.", "The HfGa in the mixture lies 29 meV per atom below a measured form, which is in space group Pbcm (COD 1522450).", "No lower state came from starting with parallel spins."]}, "run_times": {"relaxation_and_ground_state": ["The learned potential PET-MAD, first guess at the structure, which DFT may not use (8 atoms): 18 s on 4 vCPUs (AMD EPYC).", "r²SCAN single point, 5 runs (8 atoms): from 11 s (363 k-points, light settings) to 25 s (900 k-points) on 4 vCPUs (AMD EPYC), summing to 82 s.", "r²SCAN relaxation (8 atoms, 363 k-points, 5 steps): 21 s on 4 vCPUs (AMD EPYC).", "r²SCAN relaxation (8 atoms, 900 k-points, 4 steps): 13 s on 16 vCPUs (AMD EPYC).", "r²SCAN single point with band energies (8 atoms, 432 k-points, bands at 150 k-points): 34 s on 4 vCPUs (AMD EPYC).", "r²SCAN single point with density of states (8 atoms, 243 k-points, 1,944-point k-mesh for the density of states): 24 s on 4 vCPUs (AMD EPYC).", "r²SCAN+SOC single point with density of states (8 atoms, 243 k-points, 1,944-point k-mesh for the density of states): 28 s on 16 vCPUs (AMD EPYC).", "Together these used 23 vCPU-minutes."]}}